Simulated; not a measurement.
{"formula": "CdZn2S3", "space_group": "Cc", "property": "band gap under pressure", "method": {"name": "r²SCAN, from cells of slightly less and more volume with the shape and atoms relaxed, at 0 K", "program": "dft", "known_error": "In our tests of r²SCAN on nine mostly stiff crystals without moments, the gap's dE/d ln V was on average 1.0 eV from the measured one and its dE/dP 7 meV per GPa, though a soft crystal's error per GPa can be many times that."}, "notes": ["The remaining notes are on the crystal's structure and ground state.", "The gap in r²SCAN is typically 20 to 30% too narrow, by our tests."], "values": {"gap_slope_with_pressure_meV_per_GPa": 49.2, "gap_slope_with_log_volume_eV": -3.53, "least_direct_gap_slope_with_log_volume_eV": -3.53, "hydrostatic_bulk_modulus_GPa": 71.7}, "structure": {"cell": {"a": 6.787, "b": 11.804, "c": 6.76, "beta": 109.08}, "sites": [["Cd", "4a", 0, 0.0869, 0], ["Zn", "4a", 0.0004, 0.417, 0.0028], ["Zn", "4a", 0.0017, 0.2547, 0.5038], ["S", "4a", 0.1053, 0.4185, 0.3696], ["S", "4a", 0.1357, 0.2625, 0.8717], ["S", "4a", 0.1386, 0.0947, 0.3946]], "relaxed_in": "r²SCAN", "starting_structure": "a calculated one from the Alexandria database"}, "ground_state": {"method": "r²SCAN", "program": "dft", "energy_above_hull_meV_per_atom": 10, "band_gap_eV": 2.18, "magnetic_order": "none"}, "notes_on_the_results": {"notes": ["With 2% less and more volume (steps of 0.02 in ln V), and the shape and atoms relaxed, the pressure changes by +1.50 and −1.37 GPa, which is a bulk modulus of 71.7 GPa. Each 1% of volume changes a by 0.33%, b by 0.32% and c by 0.35%, and the angles too.", "The r²SCAN gap changes by +71 meV when squeezed and by −71 meV when stretched, so dE/d ln V is −3.53 eV and dE/dP is 49.2 meV per GPa.", "The gap stays direct, so the least direct gap has nearly the same slope."]}, "run_times": {"this_property": ["r²SCAN relaxation in a fixed cell, 7 runs (12 atoms, 180 k-points): from 15 s (2 steps) to 29 s (4 steps) on 16 vCPUs (AMD EPYC), summing to 2.7 min.", "r²SCAN single point with band energies, 3 runs (12 atoms, 36 k-points, bands at 44 k-points): 22 to 28 s each on 4 vCPUs (AMD EPYC), summing to 74 s.", "Together these used 48 vCPU-minutes."]}}